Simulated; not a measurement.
{"formula": "BaSrAuSi3", "space_group": "Fmmm", "property": "orbital make-up of the electronic states", "method": {"name": "r²SCAN, with Löwdin's projections of the states", "program": "our DFT code", "known_error": "In our tests on 61 crystals, our DFT code and VASP agreed within 0.05 eV on a centre and 1 point on a share nine times in ten, but another choice of orbitals often changes a share by 10 to 60% of itself, and typically moves a centre by 0.1 eV, or by 0.3 for an early metal's d and 0.7 for a metal's p."}, "notes": ["Our DFT code projects the states on free atoms' orbitals, made orthogonal by Löwdin's method, and our own script averages over energy, so counts and shares are approximate.", "A shell's centre is the mean energy of the middle 80% of its filled states, over all its element's atoms, and its marks are the means around their 10% and 90% points. Its count includes its share of the bonds, so a formally empty shell has one too.", "Energies are from the Fermi level, and states are counted down to −12 eV, or −17 for Ba 5p and Si 3p. A shell may have gaps between its marks, so its centre is a mean and needn't be a level. Weight in a distant band can pull a mark far out, and the centre too.", "Densities of states are of both spins, and are converged to about 5%, except beside narrow peaks and in dips. Those at the Fermi level are averaged over about 0.1 eV, so beside a steep edge they take in its tail.", "The rest of the states lies in shells that aren't named, such as most elements' outer s, or in no orbital, as between the atoms. Most metals' empty p shells aren't projected on, so their neighbours' counts and shares take in part of that weight.", "The empty d shells of Ba and Sr are projected on for the shares, and not for the counts.", "The d shells of Ba and Sr are wide enough to take in part of the neighbours' states, so their weight at the Fermi level can be too high.", "These states are calculated without spin–orbit coupling, which would split Au 5d and Ba 5p."], "values": {"filled_shells": {"Ba 5p": {"electrons_per_atom": 6.0, "centre_eV": -13.7, "lower_mark_eV": -13.9, "upper_mark_eV": -12.8}, "Au 5d": {"electrons_per_atom": 9.7, "centre_eV": -5.31, "lower_mark_eV": -6.4, "upper_mark_eV": -4.1}, "Si 3p": {"electrons_per_atom": 3.4, "centre_eV": -3.05, "lower_mark_eV": -7.3, "upper_mark_eV": -0.8}}, "states_at_the_fermi_level_per_eV_per_atom": 0.16, "mean_states_per_eV_per_atom_in_ranges_from_the_fermi_level": {"−1.5 to 0 eV": 0.35, "−0.3 to 0 eV": 0.11, "0 to 0.3 eV": 0.28, "0 to 1.5 eV": 0.35}, "shares_at_the_fermi_level_percent": {"Si 3p": 37, "Ba 5d": 31, "Sr 4d": 16, "Au 5d": 2, "the rest": 14}, "states_at_the_fermi_level_per_eV_per_atom_of_its_element": {"Ba 5d": 0.3, "Sr 4d": 0.16, "Au 5d": 0.02, "Si 3p": 0.12}}, "structure": {"cell": {"a": 8.434, "b": 9.691, "c": 14.666}, "sites": [["Ba", "8f", 0.25, 0.25, 0.25], ["Sr", "8h", 0, 0.2466, 0], ["Au", "8i", 0, 0, 0.3368], ["Si", "8i", 0, 0, 0.1618], ["Si", "16n", 0.2449, 0, 0.0803]], "relaxed_in": "r²SCAN", "starting_structure": "a calculated one from the Open Quantum Materials Database"}, "ground_state": {"method": "r²SCAN", "program": "our DFT code", "energy_above_hull_meV_per_atom": 18, "magnetic_order": "none"}, "notes_on_the_results": {"notes": ["Within 1.5 eV of the Fermi level the density of states, per eV and atom and averaged over about 0.1 eV, is highest (0.65) at −0.85 eV. It stays above half of that from −1.13 to −0.33 eV. Within 1.5 eV of the Fermi level it is lowest (0.11) at −0.15 eV.", "The remaining notes are on the crystal's structure and ground state.", "Another structure of this formula, one from OQMD in space group Fmmm too but with its atoms arranged differently, lies 12 meV per atom below the crystal."]}, "run_times": {"this_property": ["Our DFT code, r²SCAN single point with density of states, 2 runs (12 atoms, 6×6×6 k-mesh, 11×11×11 k-mesh for the density of states): 32 to 34 s each on 16 vCPUs (AMD EPYC).", "Of these, the runs added for the analysis of the shells (methods run: r²SCAN) used 9.1 vCPU-minutes.", "Of these, the runs added for the analysis of the Fermi level (methods run: r²SCAN) used 8.5 vCPU-minutes.", "A calculation may also rest on runs that weren't added for it."]}}